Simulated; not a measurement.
{"formula": "Ga2GeSe6", "space_group": "C2/c", "property": "electric field gradients and quadrupole couplings", "method": {"name": "r²SCAN+rVV10", "program": "dft", "known_error": "In our tests on 74 crystals, 83 quadrupole couplings of various elements lay typically 10% from the measured ones, and within 25% four times in five, though small ones can be far off."}, "notes": ["The gradients are for atoms at rest. Vzz is the tensor's principal value of largest size. A coupling is the size of eQVzz/h, for the isotope's tabulated quadrupole moment Q (Stone, IAEA, INDC(NDS)-0833, 2021). A site's number counts its element's sites in the structure's order.", "The remaining notes are on the crystal's structure and ground state.", "The gap in r²SCAN+rVV10 is typically 20 to 30% too narrow, by our tests."], "caution": "Some of these results are doubtful; see the notes after them.", "structure": {"cell": {"a": 11.463, "b": 16.368, "c": 5.704, "beta": 108.71}, "sites": [["Ga", "8f", 0.2159, 0.1537, 0.4686], ["Ge", "4e", 0, 0.3415, 0.25], ["Se", "8f", 0.0753, 0.0806, 0.1472], ["Se", "8f", 0.117, 0.2673, 0.6209], ["Se", "8f", 0.1577, 0.4162, 0.1695]], "relaxed_in": "r²SCAN+rVV10", "starting_structure": "a calculated one from the Alexandria database"}, "values": {"sites": {"Ga": {"Vzz_1e21_V_per_m2": -6.93, "asymmetry": 0.76, "Vzz_axis": "at 22° to its shortest bond (to Se)", "isotope": "69Ga", "quadrupole_coupling_size_MHz": 28.6, "highest_NQR_line_MHz": 15.6}, "Ge": {"Vzz_1e21_V_per_m2": -6.54, "asymmetry": 0.47, "isotope": "73Ge", "quadrupole_coupling_size_MHz": 31.0, "highest_NQR_line_MHz": 5.07}, "Se1": {"Vzz_1e21_V_per_m2": -50.2, "asymmetry": 0.95}, "Se2": {"Vzz_1e21_V_per_m2": 19.4, "asymmetry": 0.27}, "Se3": {"Vzz_1e21_V_per_m2": -34.4, "asymmetry": 0.8}}}, "ground_state": {"method": "r²SCAN+rVV10", "program": "dft", "energy_above_hull_meV_per_atom": 84, "magnetic_order": "none"}, "notes_on_the_results": {"notes": ["By Löwdin's projections, Ga's p orbital along the axis of Vzz holds 0.61 electrons, and the two across it 0.54 each on average. These counts move charge from anions to cations, so they compare only between sites with like neighbours, and to about 0.03 electron. In our tests an imbalance of under 0.2 electron followed the gradient poorly.", "Where the asymmetry is near 1, Vzz's sign and axis say little.", "The remaining notes are on the crystal's structure and ground state.", "The crystal's relaxation moved far from the starting structure."]}, "run_times": {"this_property": ["r²SCAN+rVV10 single point with electric field gradients (18 atoms, 72 k-points): 19 s on 16 vCPUs (AMD EPYC).", "r²SCAN+rVV10 single point (18 atoms, 72 k-points): 26 s on 16 vCPUs (AMD EPYC).", "Together these used 12 vCPU-minutes."]}}